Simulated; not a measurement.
{"fragment": "CH3Cl", "formula": "CH3Cl", "face": "Mo(110)", "about": "Part of a network of reactions for the thermal atomic layer deposition of Mo on itself. The slab was cut from the crystal at rev-vdW-DF2's lattice (a = 3.149 Å), and is 6.7 Å thick, with its lowest 50% of atoms held. In rev-vdW-DF2's tests of this slab with Cl, CO and an adatom, a finer k-mesh than the energies' moved an energy of adsorption by up to 0.03 eV (1.5%), a wider cell (where the site was the same) by 0.02 eV (0.8%), and more held layers by 0.02 eV (0.9%), where the percentages are of those energies' mean size. ", "method": "Plane-wave PAW DFT. rev-vdW-DF2 made the structures and vibrations, from starts that learned potentials proposed, and r²SCAN+rVV10, optB88-vdW and RPBE are single points on those structures. optB88-vdW is close kin to rev-vdW-DF2, so their agreement shows little, and RPBE has no dispersion, so it binds large fragments too weakly. A star marks what is adsorbed. Each fragment is alone in its cell on a clean face, where a film that grows is crowded and rough. Energies are electronic, with no zero-point energy unless they say so. The slab is Mo64, with its lowest 32 atoms held, in a cell of 1.12 nm² by 25 Å, with a dipole correction. Its k-mesh is 2×2 shifted for structures and 3×3 for energies, which are extrapolated from a Gaussian smearing of 0.2 eV. Each energy had a search for lower electronic states. rev-vdW-DF2's also tested for a magnet, and the other methods have spin only where it found one. Free molecules and solids were relaxed in rev-vdW-DF2 too, in cells and meshes of their own, and each method has one cutoff for them and the slab. Atoms count as bonded within 1.22 times the sum of their covalent radii plus 0.1 Å, and hollows of different stacking aren't told apart. Wavenumbers are with the slab held still, so by the reduced mass the stretch of a bond to one of its atoms is too low, by up to about half where that atom is much the lighter.", "search": "The learned potential PET-MAD relaxed 40 starts, which were made by docking it at random sites. It then tried 16 changes to the lowest. Another learned potential relaxed 96 more starts. DFT relaxed 5 of the proposed structures.", "known_errors": ["Against 9 binding energies of H, O and small molecules on Ru, Rh and Ir, derived from measurements, the mean absolute error was 0.33 eV (29% of the mean size) in rev-vdW-DF2, 0.49 (43%) in r²SCAN+rVV10, 0.33 (29%) in optB88-vdW and 0.29 (25%) in RPBE. In rev-vdW-DF2, all of them were too strong. RPBE's error is mostly that of NH₃ and two alkanes, which it binds too weakly or not at all. In rev-vdW-DF2, 7 differences between them of over 0.2 eV (0.61 on average) were 25% off, and 100% had the right sign. So rev-vdW-DF2 missed our pass mark (0.2 eV and 25%, with differences under 50% off and 85% right in sign). Trends between faces are barely tested. No measured case had a halogen, a precursor or a large ligand, or was on Mo or a compound.", "A random 75 early fragments were searched again, about three times as hard and from another seed. In rev-vdW-DF2 that found a state over 0.1 eV lower (3% of a mean formation energy) in 6 of them, by at most 0.8 eV. The larger ones among them had had about 50 to 65 starts on PET-MAD, where later ones have 112."], "adsorption_energy_eV": {"reaction": "CH3Cl(g) → CH3Cl*", "rev-vdW-DF2": -0.71, "r²SCAN+rVV10": -0.81, "optB88-vdW": -0.71, "RPBE": -0.01, "range": "0.80 eV, 143% of their mean size (0.10 eV without RPBE)", "signs": "too near zero to tell"}, "formation_energy_eV": {"reaction": "CH4(g) + HCl(g) → CH3Cl* + H2(g)", "rev-vdW-DF2": 0.14, "r²SCAN+rVV10": 0.13, "optB88-vdW": 0.12, "RPBE": 0.93, "range": "0.81 eV, 245% of their mean size (0.02 eV without RPBE)", "signs": "agree"}, "desorption": {"about": "Whole, by detailed balance with an ideal gas, assuming that every collision sticks with no barrier, on 15 sites a nm². It may react sooner. The adsorbate's atoms vibrate harmonically on a rigid slab, with imaginary modes and those under 50 cm⁻¹ raised to that, which understates the entropy of what is loosely bound.", "°C": [200, 300, 400], "rev-vdW-DF2_zero_point_change_on_adsorbing_eV": 0.01, "free_energy_of_adsorption_at_10_Pa_eV": {"rev-vdW-DF2": [0.41, 0.63, 0.85], "r²SCAN+rVV10": [0.31, 0.53, 0.75], "optB88-vdW": [0.41, 0.63, 0.85]}, "log10_rate_constant_per_s": {"rev-vdW-DF2": [8.4, 9.6, 10.3], "r²SCAN+rVV10": [7.3, 8.7, 9.6], "optB88-vdW": [8.4, 9.6, 10.3], "range": [1.1, 0.9, 0.7]}, "unbound_at_this_structure_or_too_weakly_bound_for_a_rate_in": ["RPBE"]}, "in_rev-vdW-DF2": {"bonded": "Cl to 2 Mo", "bonds_to_the_slab_Å": {"Cl5–Mo(s)": [2.58, 2.61]}, "own_bonds_Å": {"C1–H2": 1.09, "C1–H3": 1.09, "C1–H4": 1.1, "C1–Cl5": 1.88}, "bader_charge_e": -0.13, "bader_charges_e": {"C1": 0.04, "H2": 0.07, "H3": 0.06, "H4": 0.06, "Cl5": -0.36}, "work_function_eV": {"clean": 4.84, "with_it": 4.09}, "d_band_centre_of_the_bonded_atoms_when_clean_eV": -0.21, "largest_move_of_a_slab_atom_Å": 0.08, "wavenumbers_cm-1": "59 70 109 141 149 183 470 921 923 1246 1386 1395 2936 3063 3105", "poses_and_their_eV_above_it_on_the_structures_mesh": [["Cl to 2 Mo", 0.0], ["Cl to 1 Mo", 0.08]], "structure_Å": "C1 0.00 0.00 3.38; H2 -0.25 1.00 3.74; H3 0.01 -0.75 4.18; H4 0.91 -0.02 2.77; Cl5 -1.40 -0.49 2.23; Mo(s) -0.69 -1.75 0.05; Mo(s) -1.70 0.86 0.06"}, "run_times": ["a search for a fragment's poses with the learned potential PET-MAD (69 atoms): 95 s on 16 vCPUs (AMD EPYC).", "relaxations with a learned potential, and not DFT (69 atoms): 16 s on one shared H100.", "rev-vdW-DF2 relaxation of a slab, 6 runs (64 to 69 atoms): 29 to 362 s each on 16 vCPUs (AMD EPYC).", "rev-vdW-DF2 single point on a slab, with a search for lower electronic states, 4 runs (64 to 69 atoms): 20 to 512 s each on 16 vCPUs (AMD EPYC).", "r²SCAN+rVV10 single point on a slab, with a search for lower electronic states, 2 runs (64 to 69 atoms): 166 to 240 s each on 16 vCPUs (AMD EPYC).", "optB88-vdW single point on a slab, with a search for lower electronic states, 2 runs (64 to 69 atoms): 41 to 92 s each on 16 vCPUs (AMD EPYC).", "RPBE single point on a slab, with a search for lower electronic states, 2 runs (64 to 69 atoms): 45 to 58 s each on 16 vCPUs (AMD EPYC).", "rev-vdW-DF2 force constants of an adsorbate by finite differences in the DFT code (69 atoms): 439 s on 16 vCPUs (AMD EPYC)."]}